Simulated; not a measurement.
{"title": "F₂ breaking the Si–Si dimer bond of (*Ge)(*Si)(*SiF)SiF, on Si(100)-(2×1), with one F on each dimer atom", "sort": "cleavage of a dimer bond", "process": "chemical etching, by neutral molecules or atoms in a vacuum, with no ions, light or solvent", "equation": "(*Ge)(*Si)(*SiF)SiF + F₂(g) → (*Ge)(*Si)SiF₂ + *SiF₂", "notation": "A star marks an atom that is bound to the rest of the solid, a dot a dangling bond, and (g) one molecule or atom in the gas.", "surface": "Si(100)-(2×1), with one F on each dimer atom. Ge took the place of one of the Si atoms that bind the reacting atom to the solid.", "molecules": ["F₂, fluorine"], "series": [{"series": "A molecule breaks one of a surface atom's bonds (the proton's relay: none; the surface: Si(100)-(2×1), with one F on each dimer atom; the site: 1; the bond: to *SiF (a dimer bond); the atom's end groups: F; the atom's bonds to the solid: 3; the atom's replaced neighbours: 1 Ge)", "what_changes": "the etchant", "here": "F₂"}, {"series": "A molecule breaks one of a surface atom's bonds (the etchant: F₂; the proton's relay: none; the surface: Si(100)-(2×1), with one F on each dimer atom; the site: 1; the atom's end groups: F; the atom's bonds to the solid: 3; the atom's replaced neighbours: 1 Ge; the kind of bond: one to the solid)", "what_changes": "the bond", "here": "to *SiF (a dimer bond)"}, {"series": "A molecule breaks one of a surface atom's bonds (the etchant: F₂; the proton's relay: none; the surface: Si(100)-(2×1), with one F on each dimer atom; the site: 1; the atom's end groups: F; the atom's bonds to the solid: 3; the kind of bond: one to the solid)", "what_changes": "the atom's replaced neighbours, and where an atom has unlike bonds the one that breaks", "here": "1 Ge, bond to *SiF (a dimer bond)"}, {"series": "A molecule breaks one of a surface atom's bonds (the etchant: F₂; the proton's relay: none; the surface: Si(100)-(2×1), with one F on each dimer atom; the site: 1; the atom's end groups at first: F; the atom's replaced neighbours: 1 Ge; the kind of bond: one to the solid; the earlier steps' gas: F₂)", "what_changes": "the number of earlier steps on that atom, and where an atom has unlike bonds the one that breaks", "here": "0, (*Ge)(*Si)(*SiF)SiF, bond to *SiF (a dimer bond)"}, {"series": "A molecule breaks one of a surface atom's bonds (the etchant: X₂; the proton's relay: none; the surface: Si(100)-(2×1), with one X on each dimer atom; the site: 1; the bond: to *SiX (a dimer bond); the atom's end groups: X; the atom's bonds to the solid: 3; the atom's replaced neighbours: 1 Ge)", "what_changes": "the halogen X", "here": "F"}], "method": {"slab": "The slab was cut from the bulk crystal, with 7 atomic layers and an H-capped back. The lowest 2 layers and their H are held. For this record DFT relaxed all but the 32 held atoms of the slab's 80 (GeSi₅₅H₁₆F₈), in a periodic cell of 10.87 by 10.87 Å at 90° (1.18 nm²) that is 25 Å high.", "dft": "Plane-wave PAW DFT, with a cutoff of 570 eV (around which the plane waves fade out), a 2×2 mesh of k-points shifted from Γ by 0.5 and 0.5 of a step, Gaussian smearing of 0.01 eV and a dipole correction. Each gas is one molecule in a box, at the same cutoff. Structures were converged on r²SCAN+rVV10's own forces, to 0.03 eV/Å unless a doubt says otherwise, by our optimiser, in which a learned potential only chooses the next point. Each energy is then a single point with a search for lower electronic states, magnetic ones included. The values in HSE06-D3(BJ), rev-vdW-DF2, RPBE and ωB97M-V are such single points on r²SCAN+rVV10's structures, and not those methods' own minima or saddles. RPBE has no dispersion term, so can put a state that dispersion binds, as it does a large adsorbed molecule, far too high.", "search": "Paths were searched with the potential PET-MAD (PET-MAD-S 1.6, learned from r²SCAN without spin), with D3(BJ) added. From 1 choice of reacting atoms it relaxed 80 poses with the bonds half made, tried to climb from 16 of them to saddles, and drove the bonds from 26 other starts, and found 1 path. One of the lowest paths was then tried in DFT. A path, or another reaction altogether, may exist. Beside those counts, a second search from 28 new starts, with another learned potential, offered DFT no further path. Paths that begin after some other reaction were refused. That was so for 1 of the first search's tries, so another reaction may come first. Products with no other broken bond were also sought from every side of the bond. DFT also relaxed an adsorbed form that an earlier search had met on this surface, for this step or another. That gave the adsorbed complex. A further try sought open lines along which to lead the etchant to the bond, but none looked promising in PET-MAD, so DFT followed none.", "zero_point_terms": "They are harmonic, from the vibrations of 12 atoms at and around the reacting bonds, with all the others held.", "warnings": "The optimiser's points go through the program's interface for dynamics, which can warn of a trajectory's energy whenever the search jumps to an unrelated structure. A real change of electronic state at a given structure shows against its single point, and is then listed as a doubt."}, "known_errors": ["Where 17 saddles from the same search were set against experiments, mostly for small molecules on silicon and metals, r²SCAN+rVV10's energy from the gas was off by 0.38 eV on average (70% of their mean size), and too low in 16. Against seven measured activation energies of eliminations from silanes, halodisilanes and germanes in the gas, r²SCAN+rVV10 with zero-point terms was off by 0.18 eV on average (8%), and missed our mark on the changes between like reactions (0.28 eV off, or about 100% of their mean size). On those molecules ωB97M-V (7%) and CCSD(T) (5%) met our marks. The highest step of one atom's removal didn't predict the measured activation energies of eight whole etches of Si and SiO₂, and missed our mark. Three of those, all by halogens or their atoms, had a stage for which no path to a stable product was found, and the other five were off by 0.8 eV on average (about 80%).", "In a random 44 steps with a whole barrier, a harder search from another seed moved that by a mean 0.04 eV (3%), and lowered no highest saddle by over 0.05 eV, but in two it found only a barrier 0.3 or 0.5 eV (5 or 48%) higher. Of eight with a partial or stray path, it lowered one by 1.05 eV (75% of those barriers' mean). Of 11 with no barrier, it gave a saddle in one. ", "Energies are electronic ones, extrapolated to no smearing, with no zero-point, thermal or entropy terms and no spin–orbit coupling. They hold for this slab and coverage, and the slab's size wasn't varied for this case."], "doubts": ["In this step both of the molecule's halves form new bonds. A step in which one atom is taken and the rest escapes as a radical wasn't searched, and may be easier."], "reacting_bonds": {"mechanism_searched": "The reacting Si atom gains F, and the Si atom from which it parts gains F.", "where_the_product's_search_began": "directly", "bonds_to_form": ["Si49–F81", "Si52–F82"], "bonds_to_break": ["F81–F82", "Si49–Si52"]}, "outcome": "No path for this step was found, so the barrier is unknown. The search ended thus: “A fragment took another site first.” The product is the lowest that a separate search with the potential found, relaxed by DFT.", "values": [{"quantity": "barrier", "definition": "No path was found.", "eV": null}, {"quantity": "adsorption energy", "definition": "The energy of the adsorbed complex less that of the reactants apart. It's negative where the gas binds, before it reacts. Only places near the reacting sites were searched.", "eV": {"r²SCAN+rVV10": -0.23, "HSE06-D3(BJ)": -0.02, "rev-vdW-DF2": -0.17, "RPBE": 0.18}, "agreement": "The slab's 3 methods with dispersion agree on the sign, and span 0.21 eV, or 91% of r²SCAN+rVV10's value. RPBE, without dispersion, has the opposite sign to r²SCAN+rVV10.", "zero_point_term_to_add_eV": {"r²SCAN+rVV10": 0.01}}, {"quantity": "reaction energy", "definition": "The energy of the surface after the step less that of the reactants apart. It's negative where the step releases energy.", "eV": {"r²SCAN+rVV10": -8.56, "HSE06-D3(BJ)": -8.25, "rev-vdW-DF2": -8.01, "RPBE": -7.26, "ωB97M-V": -8.65}, "agreement": "The slab's 4 methods with dispersion agree on the sign, and span 0.64 eV, or 7% of r²SCAN+rVV10's value. RPBE, without dispersion, has the same sign as r²SCAN+rVV10.", "zero_point_term_to_add_eV": {"r²SCAN+rVV10": 0.09}}], "states": {"about": "All of these are r²SCAN+rVV10's, unless a key names another method. An atom's number is its place in the cell, and a bonded neighbour is any atom within about 1.3 times the sum of the covalent radii, which at a saddle can be a mere contact. Energies count from the surface before the step, with any arriving gas far away. Bader's charges are left out where their basins were doubtful, and on a slab with covalent bonds between like atoms, where their signs can mislead. Löwdin's are on another scale, and are too positive by the electrons that their orbitals miss, as their mean shows. A slab's gap and edges are those of the whole thin slab at its k-points, surface states and underside included, so they aren't the material's own. Those points omit Γ, so they can overstate even the slab's gap, and serve only to compare states. Where a molecule has no bound empty level, its LUMO is a state of its box. The dipole is the whole cell's, and is positive where its positive end is on top.", "in_order": [{"state": "the surface before the step", "is": "a minimum", "lengths_Å": {"Si49–Si52": 2.42}, "bonded_neighbours_Å": {"Si49": "F73 1.60, Si41 2.35, Si52 2.42, Ge48 2.39", "Si52": "F76 1.60, Si44 2.35, Si43 2.36, Si49 2.42"}, "loewdin_charges_e": {"Si49": 0.72, "Si52": 0.69, "mean of all atoms": 0.04}, "gap_eV": {"r²SCAN+rVV10": 1.43, "HSE06-D3(BJ)": 1.88}, "band_edges_from_the_vacuum_eV": {"r²SCAN+rVV10": {"highest_filled": -6.72, "lowest_empty": -5.29}, "HSE06-D3(BJ)": {"highest_filled": -7.09, "lowest_empty": -5.21}}, "dipole_e_Å": -1.0}, {"state": "the arriving gas", "is": "a molecule of F₂", "lengths_Å": {"F81–F82": 1.4}, "bonded_neighbours_Å": {"F81": "F82 1.40", "F82": "F81 1.40"}, "loewdin_charges_e": {"F81": 0.02, "F82": 0.02, "mean of all atoms": 0.02}, "homo_lumo_gap_eV": {"r²SCAN+rVV10": 4.73, "HSE06-D3(BJ)": 7.19}}, {"state": "the adsorbed complex", "is": "a minimum off the path, the lowest that was found with the gas whole, which may lie at another site", "energy_eV": -0.23, "lengths_Å": {"F81–F82": 1.42, "F81–Si41": 2.94, "F81–Si46": 3.06}, "bonded_neighbours_Å": {"Si41": "Si49 2.35, Si50 2.35, Si37 2.36, Si34 2.38", "Si46": "Si51 2.35, Si54 2.35, Si35 2.36, Si34 2.37", "F81": "F82 1.42", "F82": "F81 1.42"}, "loewdin_charges_e": {"Si41": -0.05, "Si46": -0.05, "F81": -0.03, "F82": 0.03, "mean of all atoms": 0.04}, "gap_eV": {"r²SCAN+rVV10": 0.47, "HSE06-D3(BJ)": 1.57}, "dipole_e_Å": -0.98}, {"state": "the surface after the step", "is": "a minimum", "energy_eV": -8.56, "lengths_Å": {"Si49–F81": 1.58, "Si52–F82": 1.58, "F81–F82": 2.57, "Si49–Si52": 4.23}, "bonded_neighbours_Å": {"Si49": "F81 1.58, F73 1.60, Si41 2.34, Ge48 2.38", "Si52": "F82 1.58, F76 1.60, Si43 2.34, Si44 2.35", "F81": "Si49 1.58", "F82": "Si52 1.58"}, "loewdin_charges_e": {"Si49": 1.28, "Si52": 1.25, "F81": -0.45, "F82": -0.45, "mean of all atoms": 0.04}, "gap_eV": {"r²SCAN+rVV10": 1.45, "HSE06-D3(BJ)": 1.9}, "band_edges_from_the_vacuum_eV": {"r²SCAN+rVV10": {"highest_filled": -6.7, "lowest_empty": -5.26}, "HSE06-D3(BJ)": {"highest_filled": -7.08, "lowest_empty": -5.18}}, "dipole_e_Å": -1.01}]}, "structures": {"about": "Positions in Å of the reacting groups and the atoms that hold them, with the vacuum along +z. The minima and saddles are r²SCAN+rVV10's. The slab is periodic in its plane, so two bonded atoms may be printed a cell apart.", "the surface before the step": "Si41 4.14 6.74 13.73; Si43 4.02 1.41 13.73; Si44 6.74 4.13 13.73; Ge48 1.40 4.03 13.77; Si49 3.26 4.95 14.96; Si52 4.95 3.21 14.94; F73 2.88 5.34 16.47; F76 5.35 2.81 16.43", "the surface after the step": "Si41 4.15 6.79 13.72; Si43 4.01 1.36 13.72; Si44 6.78 4.14 13.72; Ge48 1.38 4.02 13.77; Si49 2.61 5.61 15.03; Si52 5.56 2.58 14.99; F73 1.52 6.70 15.46; F76 6.64 1.51 15.48; F81 3.19 5.06 16.39; F82 4.95 3.18 16.32"}, "run_times": ["r²SCAN+rVV10 relaxation, with the learned potential PET-MAD choosing the steps, 7 runs (80 to 82 atoms): 39 to 212 s each on 16 vCPUs (AMD EPYC, AMD EPYC 9755, Intel Xeon).", "r²SCAN+rVV10 single point, with a search for lower electronic states, 9 runs (80 to 82 atoms): 71 to 310 s each on 16 vCPUs (AMD EPYC, AMD EPYC 9755, Intel Xeon).", "search for the step's paths with the learned potential PET-MAD and D3(BJ), 2 runs (82 atoms): 526 to 4,894 s each on 16 vCPUs (AMD EPYC).", "starts for a second search with the learned potential PET-MAD and D3(BJ), 2 runs (82 atoms): 227 to 254 s each on 8 vCPUs (AMD EPYC).", "searches for saddles and their ends with a learned potential, and not DFT, 2 runs (82 atoms): 124 to 163 s each on one shared H100.", "r²SCAN+rVV10 relaxation of a molecule in the DFT code, with the learned potential PET-MAD choosing the steps (2 atoms): 16 s on 8 vCPUs (AMD EPYC).", "r²SCAN+rVV10 single point of a molecule in the DFT code, with a search for lower electronic states (2 atoms): 18 s on 8 vCPUs (AMD EPYC).", "r²SCAN+rVV10 search for saddles and their ends in the DFT code, with the learned potential PET-MAD choosing the steps, 2 runs (82 atoms): 673 to 2,391 s each on 16 vCPUs (AMD EPYC).", "search for the lowest product with the learned potential PET-MAD and D3(BJ) (82 atoms): 143 s on 16 vCPUs (AMD EPYC).", "rev-vdW-DF2 single point of a molecule in the DFT code, with a search for lower electronic states (2 atoms): 8 s on 8 vCPUs (AMD EPYC).", "RPBE single point of a molecule in the DFT code, with a search for lower electronic states (2 atoms): 5 s on 8 vCPUs (AMD EPYC).", "HSE06-D3(BJ) single point of a molecule in the DFT code, with a search for lower electronic states (2 atoms): 14 s on 8 vCPUs (AMD EPYC).", "ωB97M-V single point of a molecule in the DFT code, with a search for lower electronic states (2 atoms): 33 s on 8 vCPUs (AMD EPYC).", "rev-vdW-DF2 single point, with a search for lower electronic states, 3 runs (80 to 82 atoms): 62 to 127 s each on 16 vCPUs (AMD EPYC 9755, Intel Xeon).", "RPBE single point, with a search for lower electronic states, 3 runs (80 to 82 atoms): 56 to 120 s each on 16 vCPUs (AMD EPYC, AMD EPYC 9755, Intel Xeon).", "HSE06-D3(BJ) single point, with a search for lower electronic states, 2 runs (80 to 82 atoms): 14 s each on one H200.", "ωB97M-V single point, with a search for lower electronic states, 2 runs (80 to 82 atoms): 34 to 38 s each on one H200.", "r²SCAN+rVV10 force constants by finite differences in the DFT code, 4 runs (80 to 82 atoms): 844 to 1,311 s each on 16 vCPUs (AMD EPYC 9755, Intel Xeon 6975P-C).", "r²SCAN+rVV10 force constants by finite differences in the DFT code (2 atoms): 20 s on 8 vCPUs (AMD EPYC).", "HSE06-D3(BJ) single point, with a search for lower electronic states (82 atoms): 17 s on one H100.", "rev-vdW-DF2 single points on 2 structures in the DFT code, with a search for lower electronic states (82 atoms): 245 s on 16 vCPUs (Intel Xeon 6975P-C).", "RPBE single points on 2 structures in the DFT code, with a search for lower electronic states (82 atoms): 129 s on 16 vCPUs (Intel Xeon 6975P-C).", "HSE06-D3(BJ) single points on 2 structures in the DFT code, with a search for lower electronic states (82 atoms): 30 s on one H100.", "search for open lines to the bond with the learned potential PET-MAD and D3(BJ) (82 atoms): 422 s on 16 vCPUs (AMD EPYC).", "search for an intact product with the learned potential PET-MAD and D3(BJ) (82 atoms): 218 s on 16 vCPUs (Intel Xeon)."]}